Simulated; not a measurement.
{"formula": "Cu2CdSiTe2S2", "space_group": "Fmm2", "property": "point defect", "of": {"defect": "Li on Cd's site"}, "method": {"name": "r²SCAN supercell at one k-point, searched from several starting structures in PBEsol, corrected for its size, and set against HSE06's band edges", "program": "VASP 6.6.1, with our DFT code for the band edges and the permittivity, and pydefect 0.10.1 for the correction", "known_error": "Twenty-four acceptors' levels were 0.26 eV from measured ones on average, and mostly too deep; formation energies were 0.5 eV off for Schottky and Frenkel pairs, nearly all in halides, and a like calculation of neutral oxygen vacancies was 0.8 eV off."}, "notes": ["Charges from +1 to −1 were calculated, in a supercell of 48 atoms whose images lie 10.7 Å apart. There, at one mean-value k-point, away from Γ, VASP relaxed eight defect structures with PBEsol, and then, with r²SCAN, the best at each charge that the defect held. A relaxation stops, often at its first step in the second functional, once it is predicted to gain under 4 meV more in the first or 8 meV in the second, and that gain is counted. One that runs out of steps may have up to 50 meV left. The size correction (after Kumagai and Oba) uses a static permittivity of 10.9 to 12.3 by axis.", "Only the nearest neighbours are listed, so longer bonds may be left out.", "The remaining notes are on the crystal's structure and ground state.", "r²SCAN puts Cu's and Ag's filled d levels too high, so such a compound's gap is typically 0.6 to 1.1 eV too narrow, and can close."], "caution": "Some of these results are doubtful; see the notes after them.", "values": {"host_band_gap_eV": 1.17, "stable_charges": [0, -1], "transition_levels": [{"charges": "0/-1", "above_valence_band_eV": 0.05, "below_conduction_band_eV": 1.12, "kind": "shallow acceptor"}], "formation_energy_with_fermi_level_at_valence_band_top_eV": {"0": 0.39, "-1": 0.44}, "formation_energy_with_fermi_level_in_mid_gap_eV": -0.14, "growth_for_these_energies": {"favours_the_defect": "most", "chemical_potentials_from_elements_at_0_K_eV": {"Li": -1.99, "Cd": -0.96}, "in_equilibrium_with": ["the phases into which the crystal would decompose, in its place", "solid CdTe from the Materials Project", "solid Cu₄Si from our own calculations", "solid SiS₂ from the Materials Project", "solid Cu₅Si₂S₇ (structure by analogy)", "solid Cu₃SiTe₄ from Alexandria", "solid Li₂SiS₃ from the Materials Project"]}}, "structure": {"cell": {"a": 8.194, "b": 8.265, "c": 11.006}, "sites": [["Cu", "8b", 0.25, 0.25, 0], ["Cd", "4a", 0, 0, 0.2079], ["Si", "4a", 0, 0, 0.7114], ["Te", "8c", 0, 0.231, 0.859], ["S", "8d", 0.2143, 0, 0.5947]], "relaxed_in": "r²SCAN", "starting_structure": "a calculated one from the Open Quantum Materials Database"}, "ground_state": {"method": "r²SCAN", "program": "our DFT code", "energy_above_hull_meV_per_atom": 77, "magnetic_order": "none"}, "notes_on_the_results": {"notes": ["Aligned by the mean electrostatic potential, HSE06's valence-band top lies 0.47 eV below r²SCAN's, and its conduction-band bottom 0.06 eV above r²SCAN's, whose gap is 0.64 eV with the supercell's settings. These values leave out spin–orbit coupling, which narrows the ground state's gap by 0.02 eV. Unless it is said below, a deep level stays put while those edges move, so its depth changes by that edge's shift.", "The level (0/−1) is shallow: no deeper state of its hole was found by a search that began in PBEsol, and a hydrogen-like model with a calculated band mass of 0.53 free-electron masses binds it by roughly 0.052 eV.", "At a charge of −1, it has 2 S at 2.57 Å and 2 Te at 2.77 Å, where Cd had 2 S at 2.65 Å and 2 Te at 2.78 Å, and lies 0.3 Å off the site.", "These energies put the crystal 77 meV per atom above its competing phases of other formulas, so it is taken as level with them, which narrows the chemical potentials' range or fixes them.", "With the Fermi level less than 0.73 eV below the conduction-band bottom its energy is below zero, so it would form until it had pushed the Fermi level back. No growth is in equilibrium with so unstable a crystal. Its own atoms' chemical potentials are on average 0.08 eV higher than those that are used, and one element's may be many times that, which would shift the formation energies, but not the levels."]}, "run_times": {"this_property": ["Our DFT code, r²SCAN single point (8 atoms, 4×4×4 k-mesh): 12 s on 4 vCPUs (AMD EPYC).", "Our DFT code, HSE06 single point with band energies (8 atoms, 75 k-points, bands at 1 k-point): 56 s on 16 vCPUs (AMD EPYC).", "Our DFT code, r²SCAN single point with band energies (8 atoms, 5×5×5 k-mesh, bands at 4 k-points): 17 s on 4 vCPUs (AMD EPYC).", "Our DFT code, r²SCAN DFPT Γ-point phonons, permittivity and Born charges with their ground state (8 atoms, 200 k-points, further k-points of its own for the field's response): 84 s on 16 vCPUs (AMD EPYC).", "pydefect, finite-size charge corrections, 7 runs: 2 to 3 s each on 4 vCPUs (AMD EPYC), summing to 15 s.", "Its runs, timed or not, include those on the perfect crystal, and any on an element, but not those behind its hull of competing phases."]}}